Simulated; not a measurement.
{"material": "amorphous SiO₂/largely crystalline HfO₂ with an oxide layer of 50% Dy and 50% Ta", "family": "dipole layers between amorphous silica and largely crystalline hafnia", "design": {"dopant": "Ta", "codopant": "Dy", "share": 50}, "added_cations_1e14_per_cm2": {"Dy": 3.63, "Ta": 3.63}, "method": "Learned potentials made this structure. NEP89 quenched the two films, and PET-MAD relaxed them, and then, with every mass set to 25 u, melted the middle of the stack at 5000 K, held it at 3200 K for 4.5 ps, cooled it to 1400 K in 9 ps and then to 100 K, and relaxed it. r²SCAN in our DFT code at 500 eV (PAW, Γ point, dipole correction) then relaxed it for up to 12 steps, towards 0.12 eV/Å. Atoms tagged 0 stayed where the potentials put them, and those tagged 2 moved as one body. The undoped stacks' and crystalline oxides' values were calculated beforehand in our DFT code, with the same PAW files. A threshold shift is the vacuum step of a blank, which is the same stack with a layer of HfO₂, less this stack's. The learned potential is poor for open 4f shells, so it melted Y in place of Dy, and only the DFT relaxation tells the two apart. There Dy is trivalent, with its 4f electrons held in the core, so their levels are left out of the gap.", "check_against_measurements": "This method missed its check: for six elements, differences between mean shifts were 0.32 V off, where 0.25 was allowed and predicting no change gives 0.44. That supports a large change's direction, and not its size. The other quantities are unchecked. Measured with Dy alone, in other stacks: about −0.25 V from a 1 nm cap, of which an unknown share reached the interface (Van Elshocht et al., Journal of Vacuum Science and Technology B 27, 209, 2009).", "limits": "There is no silicon channel, gate metal or fixed charge, and the layer was put at the interface by hand. The potentials have no explicit long-range electrostatics. PET-MAD's energies favour large dipoles more than r²SCAN's do, so it probably exaggerates differences between layers. The slab's free faces can set its gap. The melt's height is fixed by an assumed volume for each oxide, which the added thickness mostly repeats.", "note": "This is one small glass. Its step scatters from glass to glass by 0.6 to 1.2 V, depending on the layer, so only the mean of many is a prediction. A state's shares are as our DFT code divides it among the atoms, and another division would give other shares.", "caution": "Some of these results are doubtful; see the notes after them.", "zero_of_the_shifts": "The blank only adds HfO₂ to HfO₂, which should shift nothing, yet its vacuum step lies 0.26 ± 0.05 V from that of the stack with no layer, for an unknown cause. So the zero of these shifts is unsure by about that much, and those from the blank were mostly more negative than the measured ones. This layer's mean shift is negative from the blank and positive from the stack with no layer, so the calculation doesn't show which way it moves a threshold.", "threshold_shift_of_all_cells_V": {"mean": -0.116, "standard_error": 0.074, "cells": 128, "mean_from_the_stack_with_no_layer": 0.149}, "r2SCAN": {"vacuum_step_hafnia_less_silica_eV": -2.849, "slab_gap_eV": 3.483, "highest_filled_state_shares": {"Si": 0.04, "O": 0.96, "Hf": 0.0, "Ta": 0.0, "Dy": 0.0}, "lowest_empty_state_shares": {"Si": 0.01, "O": 0.37, "Hf": 0.19, "Ta": 0.41, "Dy": 0.02}, "threshold_shift_V": 0.917, "largest_force_left_eV_per_angstrom": 0.071, "dopants": {"Dy": {"effective_coordination_number": 4.49, "oxygen_bond_angstrom": 2.248, "share_of_its_oxygens_on_Si": 0.67, "share_of_its_oxygens_on_Hf": 0.33}, "Ta": {"effective_coordination_number": 4.7, "oxygen_bond_angstrom": 1.921, "share_of_its_oxygens_on_Si": 0.22, "share_of_its_oxygens_on_Hf": 0.56}}, "Si_O_Si_bridges": 41, "oxygens_on_one_Si": 15, "O_O_bonds": 0}, "structure_from_the_learned_potentials": {"cell_angstrom": [10.5, 10.5, 30.0], "elements": "Si O O O O Si Si O O O Si O Si O O Si Si O Si Si O O O O O O O Si O O Si O O O O O O O Si O Si Si O O Si O Si O O O O Si O O O O Si O O O Si O O Si O O Si O O Si Si Si O Hf Hf O O O O O O O O Hf O Hf O O O O O Hf O Hf O Hf O O O O O Hf Hf O O Hf Hf O O O O O Hf Hf O O O O Hf Hf O O O O Hf Hf O O O O Hf Hf O O Hf Hf O Hf Hf O O O Hf O Ta O Ta Ta O O O O O Dy O Dy O O O O O O O Dy O Dy O Ta", "tags": "000001011011011100101010101100101100001101100101011011011110000110100100221222121111112221212121122121112212111222111122122112111222222112212211111111111111111111111111", "positions_angstrom": [[2.89, 8.423, 6.014], [7.888, 6.806, 6.362], [8.286, 2.009, 7.34], [9.665, 8.575, 5.866], [4.387, 8.602, 5.438], [10.016, 3.025, 15.19], [6.776, 9.222, 8.895], [4.132, 3.371, 10.066], [7.384, 5.374, 10.7], [8.072, 8.752, 8.031], [9.821, 9.357, 14.856], [6.526, 7.749, 9.627], [1.938, 3.24, 7.081], [10.122, 9.004, 11.805], [10.179, 3.179, 13.572], [6.738, 6.893, 10.948], [1.843, 8.073, 8.555], [3.144, 2.26, 6.601], [9.434, 10.374, 12.22], [1.388, 6.0, 6.556], [6.237, 1.973, 10.717], [4.971, 0.527, 5.849], [0.718, 8.566, 14.948], [1.742, 9.541, 5.657], [5.284, 7.032, 11.732], [8.966, 5.626, 8.55], [7.769, 7.565, 12.044], [5.074, 8.356, 12.697], [0.643, 9.047, 8.014], [0.4, 2.81, 6.777], [10.398, 2.16, 10.256], [2.182, 4.626, 6.318], [5.334, 9.798, 12.009], [3.537, 8.38, 13.308], [7.006, 9.18, 5.604], [5.868, 2.868, 6.293], [1.496, 6.551, 8.087], [10.315, 5.756, 6.258], [7.537, 7.265, 13.622], [6.875, 10.315, 10.015], [8.16, 8.385, 6.437], [4.87, 2.304, 13.935], [3.561, 3.025, 13.357], [10.125, 0.452, 6.386], [8.85, 5.644, 6.927], [1.406, 2.603, 10.85], [0.329, 9.528, 6.476], [2.072, 8.14, 10.105], [4.987, 1.571, 8.352], [9.345, 3.446, 10.155], [7.648, 5.69, 13.919], [9.874, 1.693, 7.358], [9.914, 1.174, 11.404], [6.019, 1.633, 12.99], [2.157, 7.042, 5.578], [7.831, 0.096, 12.299], [6.433, 0.494, 11.543], [2.269, 4.936, 11.132], [8.544, 8.216, 14.608], [5.635, 9.435, 7.768], [4.702, 1.822, 6.76], [6.578, 3.609, 8.654], [3.113, 8.473, 7.631], [8.934, 5.063, 10.076], [9.851, 0.06, 13.815], [1.97, 3.516, 8.666], [2.527, 3.678, 10.166], [10.328, 1.296, 8.843], [8.047, 4.34, 6.463], [5.483, 2.65, 9.474], [7.188, 3.207, 7.185], [5.518, 9.542, 6.155], [3.457, 2.142, 22.734], [10.456, 0.672, 24.127], [8.703, 7.445, 19.41], [6.952, 2.142, 22.738], [5.202, 4.63, 24.504], [5.208, 7.071, 24.554], [7.348, 9.053, 18.722], [5.208, 9.879, 24.5], [1.514, 6.395, 17.243], [8.371, 4.644, 17.26], [8.654, 8.772, 20.955], [3.304, 10.127, 20.28], [0.332, 2.018, 16.125], [1.661, 7.416, 19.08], [10.454, 4.67, 22.547], [10.451, 7.393, 22.741], [10.462, 9.921, 22.542], [8.768, 0.702, 20.167], [1.709, 9.876, 24.498], [5.15, 7.34, 19.454], [3.454, 4.671, 22.548], [3.338, 4.744, 20.474], [10.455, 2.145, 22.74], [7.0, 4.762, 20.43], [1.607, 0.724, 19.838], [3.455, 7.391, 22.744], [8.703, 4.63, 24.502], [1.766, 8.842, 20.9], [6.959, 7.389, 22.735], [10.405, 4.664, 20.469], [7.772, 8.757, 16.717], [10.324, 6.258, 19.093], [1.709, 1.818, 24.55], [3.458, 0.672, 24.125], [5.044, 2.336, 18.999], [8.701, 7.074, 24.562], [10.488, 8.752, 19.024], [5.273, 0.672, 20.126], [8.721, 3.54, 20.879], [3.461, 9.916, 22.543], [6.955, 5.923, 24.131], [8.703, 3.26, 23.029], [5.127, 3.405, 20.867], [5.331, 8.74, 20.856], [9.954, 5.805, 11.036], [3.152, 9.259, 15.954], [6.954, 0.674, 24.129], [8.704, 8.51, 23.026], [3.558, 0.846, 18.039], [1.702, 4.626, 24.502], [8.709, 9.882, 24.494], [8.898, 7.182, 17.241], [6.772, 3.489, 16.642], [1.704, 8.507, 23.026], [3.45, 8.656, 18.948], [0.239, 3.96, 18.452], [1.649, 3.547, 20.924], [5.203, 1.823, 24.557], [5.204, 3.262, 23.029], [5.208, 8.508, 23.028], [1.699, 7.068, 24.556], [6.955, 9.919, 22.546], [10.45, 5.922, 24.132], [7.112, 10.195, 20.451], [2.549, 3.73, 16.33], [1.706, 3.26, 23.027], [3.452, 5.921, 24.134], [9.226, 9.929, 16.268], [8.703, 1.822, 24.556], [6.956, 4.667, 22.547], [10.472, 10.165, 20.433], [5.848, 1.743, 17.183], [4.395, 0.043, 16.472], [3.573, 6.476, 15.558], [10.042, 5.398, 17.254], [2.464, 7.735, 14.712], [6.883, 6.466, 19.029], [6.658, 3.522, 18.816], [4.332, 1.121, 14.975], [6.089, 7.997, 13.962], [1.766, 6.071, 20.543], [0.862, 7.267, 11.552], [5.112, 5.927, 20.783], [1.733, 4.096, 13.079], [3.402, 3.535, 18.786], [8.364, 2.909, 15.326], [5.876, 3.368, 14.726], [5.88, 9.412, 16.524], [3.589, 6.145, 18.75], [5.209, 4.767, 16.909], [0.018, 4.582, 15.629], [7.672, 3.567, 13.327], [1.661, 6.414, 13.588], [1.613, 2.315, 17.83], [8.639, 5.991, 20.785], [3.405, 5.198, 16.962]]}, "structure_after_r2SCAN": {"cell_angstrom": [10.5, 10.5, 30.0], "elements": "Si O O O O Si Si O O O Si O Si O O Si Si O Si Si O O O O O O O Si O O Si O O O O O O O Si O Si Si O O Si O Si O O O O Si O O O O Si O O O Si O O Si O O Si O O Si Si Si O Hf Hf O O O O O O O O Hf O Hf O O O O O Hf O Hf O Hf O O O O O Hf Hf O O Hf Hf O O O O O Hf Hf O O O O Hf Hf O O O O Hf Hf O O O O Hf Hf O O Hf Hf O Hf Hf O O O Hf O Ta O Ta Ta O O O O O Dy O Dy O O O O O O O Dy O Dy O Ta", "tags": "000001011011011100101010101100101100001101100101011011011110000110100100221222121111112221212121122121112212111222111122122112111222222112212211111111111111111111111111", "positions_angstrom": [[2.89, 8.423, 6.014], [7.888, 6.806, 6.362], [8.286, 2.009, 7.34], [9.665, 8.575, 5.866], [4.387, 8.602, 5.438], [9.723, 2.924, 15.053], [6.776, 9.222, 8.895], [4.135, 3.355, 10.081], [7.368, 5.329, 10.663], [8.072, 8.752, 8.031], [9.708, 9.24, 14.844], [6.532, 7.735, 9.604], [1.938, 3.24, 7.081], [9.967, 8.987, 11.785], [9.849, 3.137, 13.439], [6.723, 6.846, 10.898], [1.843, 8.073, 8.555], [3.144, 2.26, 6.601], [9.361, 10.388, 12.227], [1.388, 6.0, 6.556], [6.29, 2.0, 10.695], [4.971, 0.527, 5.849], [0.618, 8.476, 14.95], [1.742, 9.541, 5.657], [5.267, 6.957, 11.672], [8.966, 5.626, 8.55], [7.74, 7.491, 12.022], [5.042, 8.268, 12.646], [0.643, 9.047, 8.014], [0.4, 2.81, 6.777], [10.373, 2.138, 10.254], [2.182, 4.626, 6.318], [5.348, 9.717, 12.007], [3.494, 8.272, 13.206], [7.006, 9.18, 5.604], [5.868, 2.868, 6.293], [1.496, 6.551, 8.087], [10.315, 5.756, 6.258], [7.468, 7.128, 13.576], [6.846, 10.294, 10.043], [8.16, 8.385, 6.437], [4.589, 2.309, 13.814], [3.302, 3.064, 13.243], [10.125, 0.452, 6.386], [8.85, 5.644, 6.927], [1.353, 2.671, 10.855], [0.329, 9.528, 6.476], [2.047, 8.155, 10.109], [4.987, 1.571, 8.352], [9.283, 3.383, 10.126], [7.524, 5.555, 13.852], [9.874, 1.693, 7.358], [9.98, 1.127, 11.414], [5.727, 1.599, 12.888], [2.157, 7.042, 5.578], [7.782, 0.292, 12.327], [6.361, 0.499, 11.534], [2.267, 4.98, 11.07], [8.472, 8.073, 14.565], [5.635, 9.435, 7.768], [4.702, 1.822, 6.76], [6.578, 3.609, 8.654], [3.113, 8.473, 7.631], [8.916, 5.004, 10.056], [9.749, -0.027, 13.839], [1.97, 3.516, 8.666], [2.534, 3.699, 10.151], [10.328, 1.296, 8.843], [8.047, 4.34, 6.463], [5.488, 2.654, 9.464], [7.188, 3.207, 7.185], [5.518, 9.542, 6.155], [3.145, 1.865, 22.664], [10.144, 0.395, 24.057], [8.391, 7.189, 19.335], [6.64, 1.865, 22.668], [4.89, 4.352, 24.434], [4.896, 6.793, 24.484], [7.055, 8.797, 18.628], [4.896, 9.602, 24.43], [1.242, 6.126, 17.246], [8.12, 4.409, 17.25], [8.334, 8.499, 20.889], [3.032, 9.862, 20.221], [0.063, 1.904, 15.951], [1.357, 7.158, 19.079], [10.142, 4.393, 22.477], [10.139, 7.116, 22.671], [10.15, 9.644, 22.472], [8.47, 0.426, 20.09], [1.397, 9.599, 24.428], [4.843, 7.071, 19.405], [3.142, 4.393, 22.478], [3.025, 4.474, 20.407], [10.143, 1.867, 22.67], [6.694, 4.518, 20.357], [1.341, 0.436, 19.761], [3.143, 7.114, 22.674], [8.391, 4.352, 24.432], [1.464, 8.569, 20.842], [6.647, 7.112, 22.665], [10.099, 4.381, 20.384], [7.569, 8.604, 16.607], [10.03, 6.02, 19.059], [1.397, 1.541, 24.48], [3.146, 0.395, 24.055], [4.739, 2.115, 18.909], [8.389, 6.797, 24.492], [10.186, 8.503, 18.976], [4.988, 0.414, 20.013], [8.41, 3.268, 20.81], [3.149, 9.639, 22.473], [6.643, 5.646, 24.061], [8.391, 2.982, 22.959], [4.796, 3.124, 20.796], [5.01, 8.482, 20.796], [9.954, 5.674, 11.06], [3.078, 9.167, 15.8], [6.642, 0.397, 24.059], [8.392, 8.232, 22.956], [3.318, 0.69, 17.893], [1.39, 4.349, 24.432], [8.397, 9.605, 24.424], [8.628, 6.961, 17.175], [6.48, 3.394, 16.535], [1.392, 8.23, 22.956], [3.146, 8.413, 18.889], [-0.017, 3.724, 18.384], [1.348, 3.27, 20.859], [4.891, 1.545, 24.487], [4.892, 2.984, 22.959], [4.896, 8.23, 22.958], [1.387, 6.791, 24.486], [6.643, 9.642, 22.476], [10.138, 5.645, 24.062], [6.816, 9.927, 20.365], [2.31, 3.554, 16.235], [1.394, 2.983, 22.957], [3.14, 5.644, 24.064], [9.072, 9.747, 16.272], [8.391, 1.545, 24.486], [6.644, 4.39, 22.477], [10.188, 9.916, 20.362], [5.56, 1.65, 17.05], [4.244, 0.029, 16.309], [3.288, 6.376, 15.546], [9.769, 5.205, 17.198], [2.356, 7.676, 14.585], [6.575, 6.212, 18.984], [6.326, 3.336, 18.734], [4.033, 1.127, 14.84], [6.029, 7.876, 13.934], [1.451, 5.799, 20.526], [0.744, 7.29, 11.48], [4.808, 5.666, 20.74], [1.453, 4.105, 12.888], [3.114, 3.322, 18.692], [8.078, 2.796, 15.216], [5.626, 3.332, 14.617], [5.792, 9.476, 16.347], [3.264, 5.907, 18.743], [4.928, 4.694, 16.851], [-0.268, 4.461, 15.543], [7.449, 3.438, 13.176], [1.503, 6.39, 13.464], [1.342, 2.108, 17.652], [8.337, 5.72, 20.708], [3.093, 5.038, 16.905]]}, "notes_on_the_results": {"known_limit": "Where our DFT code holds a lanthanide's 4f shell in the core, it uses pslibrary's PAW files with an added f projector. That projector was set by agreement with VASP, so a repeat in VASP isn't wholly independent. "}, "run_times": ["melt and quench of 2 cells with the learned potential PET-MAD, 64 runs (168 atoms): 2,017 to 6,355 s each on 4 vCPUs (AMD EPYC, Intel Xeon).", "r²SCAN relaxation in our DFT code, 128 runs (168 atoms): 111 to 1,017 s each on 16 vCPUs (AMD EPYC, Intel Xeon).", "HSE06 single point in our DFT code, 4 runs (168 atoms): 610 to 1,222 s each on 16 vCPUs (AMD EPYC, Intel Xeon)."]}